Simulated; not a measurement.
{"formula": "KS2O3", "space_group": "Cc", "property": "elastic stiffness", "method": {"name": "r²SCAN, from the stresses under small strains with the atoms relaxed, at 0 K", "program": "dft", "known_error": "In our tests of r²SCAN on semiconductors and insulators without moments, the bulk modulus was typically 6% from the measured one (167 crystals), and the shear modulus 4%, mostly too high (57)."}, "notes": ["The remaining notes are on the crystal's structure and ground state.", "The gap in r²SCAN is typically 20 to 30% too narrow, by our tests."], "caution": "Some of these results are doubtful; see the notes after them.", "values": {"bulk_modulus_GPa": null, "shear_modulus_GPa": null, "young_modulus_GPa": null, "poisson_ratio": null, "elastically_stable": null, "elastic_constants_GPa": null, "density_g_per_cm3": 2.28}, "measured": ["Measured: density 2.29 g/cm³.", "Measured: density 2.296 g/cm³."], "structure": {"cell": {"a": 22.225, "b": 8.005, "c": 10.137, "beta": 102.48}, "sites": [["K", "4a", 0, 0.0725, 0], ["K", "4a", 0.1551, 0.4118, 0.0613], ["K", "4a", 0.2053, 0.1151, 0.6763], ["K", "4a", 0.2918, 0.3453, 0.3906], ["S", "4a", 0.0099, 0.4468, 0.1759], ["S", "4a", 0.0319, 0.3104, 0.3458], ["S", "4a", 0.0551, 0.3165, 0.7326], ["S", "4a", 0.1188, 0.1941, 0.3451], ["S", "4a", 0.2727, 0.1699, 0.0069], ["S", "4a", 0.3639, 0.3707, 0.7187], ["S", "4a", 0.3688, 0.2108, 0.023], ["S", "4a", 0.3783, 0.1429, 0.8372], ["O", "4a", 0.0136, 0.1993, 0.6497], ["O", "4a", 0.0585, 0.3012, 0.877], ["O", "4a", 0.1153, 0.3315, 0.6979], ["O", "4a", 0.1162, 0.058, 0.4388], ["O", "4a", 0.1179, 0.1438, 0.2062], ["O", "4a", 0.1674, 0.3167, 0.3959], ["O", "4a", 0.2405, 0.299, 0.9168], ["O", "4a", 0.2595, 0.0012, 0.9537], ["O", "4a", 0.2656, 0.1891, 0.1463], ["O", "4a", 0.2972, 0.3908, 0.6711], ["O", "4a", 0.3917, 0.5041, 0.8089], ["O", "4a", 0.395, 0.3293, 0.6102]], "relaxed_in": "r²SCAN", "starting_structure": "a measured one from the Crystallography Open Database"}, "ground_state": {"method": "r²SCAN", "program": "dft", "energy_above_hull_meV_per_atom": 39, "magnetic_order": "none"}, "notes_on_the_results": {"notes": ["A strain of about 1% moves atoms by up to 0.30 Å, too far for the stresses to be taken as linear in it, so there are no reliable elastic constants. The crystal is very soft along that motion, or unstable. Atoms of the site O2, counting that element's sites in the structure's order, move furthest, one of them roughly along [1−10], under the strain ε₂ = −1%, ε₄ = +1.5% (x along a and y in the plane of a and b).", "A linear fit to the stresses all the same gives, in GPa, C₁₁ = 31.9, C₁₂ = 11.1, C₁₃ = 12.3, C₂₂ = 19.6, C₂₃ = 11.2, C₃₃ = 31.8, C₄₄ = 1.0, C₅₅ = 8.2, C₆₆ = 5.8, C₁₅ = −1.6, C₂₅ = −0.9, C₃₅ = −2.1, C₄₆ = 3.0 (atoms relaxed under strains of about 1%, x along a and y in the plane of a and b). By those the crystal would be mechanically unstable, but such a fit can't show that it is. These numbers may be far off, and don't count as results."]}, "run_times": {"this_property": ["r²SCAN relaxation in a fixed cell for the elastic constants, 8 runs (48 atoms, 30 k-points): from 2.3 min (9 steps) to 7.2 min (10 steps) on 16 vCPUs (Intel Xeon), summing to 34 min."]}}